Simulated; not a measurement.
{"formula": "BaCaZnBi2", "space_group": "Cmc2_1", "property": "second-order optical susceptibility", "method": {"name": "r²SCAN perturbation theory to third order, for the electrons at low frequency with the ions held, on the structure from r²SCAN+rVV10", "program": "The DFT code, with our own scripts for the figures over directions", "known_error": "The error of these figures isn't known, since our tests against measurement counted no such run."}, "notes": ["The response has local fields but no excitons, and keeps r²SCAN's own gap, which is about 0.3 eV on its k-mesh, though a mesh can miss the band edges.", "The remaining notes are on the crystal's structure and ground state.", "Without spin–orbit coupling, the gap in r²SCAN+rVV10 of a compound of Pb, Bi or Po can be far wider than the real one, as it is in PbTe and Bi₂Te₃.", "With spin–orbit coupling a gap in r²SCAN+rVV10 is usually too narrow, so it needn't be nearer the real one than the gap without."], "caution": "Some of these results are doubtful; see the notes after them.", "values": {"powder_d_pm_per_V": null, "largest_d_with_pump_and_harmonic_polarised_alike_pm_per_V": null}, "structure": {"cell": {"a": 4.746, "b": 18.498, "c": 7.447}, "sites": [["Ba", "4a", 0, 0.2022, 0], ["Ca", "4a", 0, 0.014, 0.284], ["Zn", "4a", 0, 0.4122, 0.1273], ["Bi", "4a", 0, 0.1582, 0.5231], ["Bi", "4a", 0, 0.4384, 0.5095]], "relaxed_in": "r²SCAN+rVV10", "starting_structure": "a calculated one from the Open Quantum Materials Database"}, "ground_state": {"method": "r²SCAN+rVV10", "program": "dft", "energy_above_hull_meV_per_atom": 0, "magnetic_order": "none"}, "notes_on_the_results": {"notes": ["This run failed a check, so its figures are only in these notes, as calculated, and aren't given as values. In r²SCAN+rVV10 the gap is only 0.24 eV, under our limit of 0.3 eV, below which a response of third order may be far off. In r²SCAN+rVV10 the least direct gap is only 0.41 eV, under our limit of 0.7 eV, below which a response of third order depends strongly on the gap, and may not be converged.", "d = χ⁽²⁾/2 in pm/V, with x, y and z along a, b and c: d₃₃ = +573, d₃₁ = +495, d₃₂ = +46.1, and symmetry gives the rest.", "Kurtz and Perry's root mean square over orientations, as for a powder, is 452 pm/V. With the pump and its harmonic polarised alike, d reaches 729 pm/V, at θ = 43° from z and φ = 0° from x.", "The electrons' refractive index at low frequency is 3.755 for light polarised along a, 3.673 along b and 3.784 along c. Miller's ratio, the powder's d over the cube of the mean susceptibility of 13.0, is 0.207 pm/V. The run bounds its own numerical error at 4.67 pm/V in an entry of d.", "Spin–orbit coupling, which this response leaves out, closes the crystal's calculated gap, and if it closes the real one these values don't hold.", "The remaining notes are on the crystal's structure and ground state.", "Spin–orbit coupling takes the ground state's density of states at the Fermi level from 0.00 to 0.03 per eV per atom."]}, "run_times": {"this_property": ["r²SCAN DFPT Raman tensors and χ⁽²⁾ with their ground state (10 atoms, 75 k-points, 486-point k-mesh for the density and further k-points of its own for the field's response): 55 min on 16 vCPUs (Intel Xeon)."]}}